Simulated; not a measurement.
{"formula": "Cu13Ge3MoS16", "space_group": "P-43n", "property": "relaxed structure and formation energy", "method": {"name": "r²SCAN", "program": "dft", "known_error": "On compounds other than oxides and halides in our tests, it missed measured formation enthalpies by 0.06 eV per atom and volumes by 1.6% on average. Its competing phases and elements may have used any of our builds. Put on one zero, their energies agreed within 0.13 meV per atom in nine of ten, but about one magnetic run in fifty ended in another state."}, "notes": ["A learned potential took the relaxation's first steps, and DFT finished it. No distortion of lower symmetry was looked for, except any that an order of spins or orbitals brings, so the crystal may be unstable against one.", "The hull is built from a list of measured and predicted phases of these elements, in the same method. Most of those were relaxed by a learned potential and then loosely by DFT, which in a few left the potential's cell as it was.", "In our tests the cohesive energies of 22 transition metals missed by 0.4 eV per atom on average, and a compound carries its elements' errors in proportion.", "The states at the Fermi level are averaged over about 0.1 eV.", "A label such as Cu1 counts that element's sites, in the structure's order.", "Our list of phases has no other structure of this formula, so none was compared."], "structure": {"cell": {"a": 10.549}, "sites": [["Cu", "6c", 0.25, 0.5, 0], ["Cu", "8e", 0.2472, 0.2472, 0.2472], ["Cu", "12f", 0.2581, 0, 0], ["Ge", "6d", 0.25, 0, 0.5], ["Mo", "2a", 0, 0, 0], ["S", "8e", 0.3759, 0.3759, 0.3759], ["S", "24i", 0.1216, 0.3737, 0.6286]], "relaxed_in": "r²SCAN", "before_relaxation": {"source": "a measured one from the Crystallography Open Database", "space_group": "P-43n", "cell": {"a": 10.597}, "sites": [["Cu", "6c", 0.25, 0.5, 0], ["Cu", "8e", 0.2449, 0.2449, 0.2449], ["Cu", "12f", 0.2597, 0, 0], ["Ge", "6d", 0.25, 0, 0.5], ["Mo", "2a", 0, 0, 0], ["S", "8e", 0.3719, 0.3719, 0.3719], ["S", "24i", 0.1193, 0.3755, 0.6295]]}}, "values": {"formation_energy_eV_per_atom": -0.451, "energy_above_hull_meV_per_atom": 0, "cohesive_energy_eV_per_atom": 3.94, "band_gap_eV": 0.0, "states_at_fermi_level_per_eV_per_atom": 0.3, "unenhanced_sommerfeld_coefficient_mJ_per_K2_per_mol_of_atoms": 0.7, "density_g_per_cm3": 4.68, "volume_Å3_per_atom": 17.79, "magnetic_order": "none", "dimensions_of_bonding": 3, "is_polar": false, "nearest_neighbours_Å": {"Ge–S": 2.25, "Cu–S": 2.26, "Mo–S": 2.27}, "neighbours": {"Cu1 and Cu2": "4 S at 2.26 to 2.35 Å [CuS₄ tetrahedron]", "Cu3": "4 S (2 at 2.29 and 2 at 2.33 Å) and 1 Mo at 2.72 Å [CuS₄ tetrahedron, angles 105 to 113°]", "Ge": "4 S at 2.25 Å [GeS₄ tetrahedron]", "Mo": "4 S at 2.27 Å and 6 Cu at 2.72 Å [MoS₄ tetrahedron]", "S1": "1 Mo at 2.27 Å and 4 Cu (3 at 2.33 and 1 at 2.35 Å)", "S2": "1 Ge at 2.25 Å and 3 Cu (1 at 2.26, 1 at 2.28 and 1 at 2.29 Å)"}, "shortest_distances_of_other_pairs_Å": {"Cu–Cu": 3.67, "Cu–Ge": 3.67}, "lowest_mixture_of_other_formulas": [{"formula": "Cu3GeS4", "space_group": "I-42m", "share_of_atoms": 0.485, "formation_energy_eV_per_atom": -0.429, "structure_is_from": "Alexandria"}, {"formula": "Cu6GeMoS8", "space_group": "P6_3mc", "share_of_atoms": 0.485, "formation_energy_eV_per_atom": -0.495, "structure_is_by_analogy": true}, {"formula": "Cu", "share_of_atoms": 0.03}], "energy_above_that_mixture_meV_per_atom": -3}, "measured": ["Measured at an unlisted temperature: a = 10.597 Å (Kumar et al., Advanced Energy Materials, 2018; COD 1568389). The relaxed volume is 1.4% smaller. In the measured cell, the relaxed fractional coordinates put every atom within 0.08 Å of its measured place. One Mo atom's 4 nearest S in the measured crystal lie at a mean of 2.35 Å, and in the relaxed one the same atoms lie at a mean of 2.27 Å. Either the calculation or the measurement may be at fault, since published coordinates are often much less sure than the cell.", "Measured: volume 18.03 Å³/atom (293 K, diffraction)."], "notes_on_the_results": {"notes": ["Through its 4 S, Cu1 shares corners with 8 Cu (Cu–S–Cu 107 to 111°) and 4 Ge. Through its 4 S, Cu2 shares corners with 9 Cu (Cu–S–Cu 107 to 111°), 3 Ge and 1 Mo. Through its 4 S, Cu3 shares an edge with 1 Mo, and corners with 10 Cu (Cu–S–Cu 107 to 111°) and 2 Ge. Through its 4 S, Ge shares corners with 12 Cu. Through its 4 S, Mo shares edges with 6 Cu, and corners with 4 Cu.", "The formation energy is relative to fcc Cu, diamond Ge, bcc Mo and orthorhombic S₈.", "The relaxed crystal is itself among the listed phases, and the Materials Project or the COD lists a sample in its space group.", "No lower state came from starting with parallel or opposed spins.", "Its Fermi level lies less than 0.1 eV below a gap of about 0.7 eV, with 2 holes between them for every 66 atoms."]}, "run_times": {"relaxation_and_ground_state": ["The learned potential PET-MAD, first guess at the structure, which DFT may not use (66 atoms): 11 s on 4 vCPUs (Intel Xeon).", "r²SCAN single point, 10 runs: from 18 s (66 atoms, 32 k-points, light settings) to 2.0 min (132 atoms, 16 k-points, spin-polarised, light settings) on 16 vCPUs (AMD EPYC), summing to 8.7 min.", "r²SCAN relaxation (66 atoms, 32 k-points, 5 steps): 34 s on 16 vCPUs (AMD EPYC).", "r²SCAN single point with band energies, 2 runs (66 atoms, 54 k-points, bands at 19 k-points): 67 to 72 s each on 16 vCPUs (AMD EPYC).", "Together these used 3.1 vCPU-hours."]}}